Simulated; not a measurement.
{"formula": "Na2CeYSe4", "space_group": "P2/m", "property": "magnetic ordering temperature, exchange couplings and magnons", "method": {"name": "r²SCAN linear response, with a classical Monte Carlo", "program": "The DFT code and UppASD 6.0.2", "known_error": "Our tests had too few crystals with such spins to give its error."}, "notes": ["These values belong to the calculated collinear order, which may well not be the real one, and another order would have others.", "The spins are turned slightly, with all the electrons free to relax, and the energy is mapped on E = −Σ J e·e over pairs of unit vectors, so a positive J favours parallel spins.", "The response is on a k-mesh of 128 points, with 92 empty bands and a smearing of 0.05 eV.", "The Curie–Weiss temperature is much rougher than an ordering temperature, and can have the wrong sign where couplings compete.", "With the same couplings, quantum spins S would have mean-field and Curie–Weiss temperatures (S + 1)/S times as large as these classical ones.", "The remaining notes are on the crystal's structure and ground state.", "r²SCAN leaves the 4f electron of trivalent Ce at the Fermi level, which can make an insulator a metal. A partly filled 4f shell has several states in r²SCAN, and a calculation can end in one that is up to 0.1 eV per atom above the lowest.", "Beside the open 4f shell of trivalent Ce, Eu or Yb, the gap in r²SCAN+rVV10 usually opens at the 4f levels, and was 4 to 8 times too narrow in our tests on five oxides.", "r²SCAN+rVV10 can choose the wrong magnetic order, or give one to a crystal that really has none."], "caution": "Some of these results are doubtful; see the notes after them.", "values": {"curie_temperature_K": null}, "structure": {"cell": {"a": 7.291, "b": 4.205, "c": 7.276, "beta": 109.46}, "sites": [["Na", "1a", 0, 0, 0], ["Na", "1e", 0.5, 0.5, 0], ["Ce", "1f", 0, 0.5, 0.5], ["Y", "1g", 0.5, 0, 0.5], ["Se", "2m", 0.2549, 0, 0.7385], ["Se", "2n", 0.2631, 0.5, 0.2654]], "relaxed_in": "r²SCAN+rVV10", "starting_structure": "a calculated one from the Alexandria database"}, "ground_state": {"method": "r²SCAN+rVV10", "program": "dft", "energy_above_hull_meV_per_atom": 6, "magnetic_order": "ferromagnetic", "kind_of_order_is_decided_in_this_method": false}, "notes_on_the_results": {"notes": ["Because of the f moments of Ce, none of the figures below is given as a value.", "In this calculation it is an insulator. Its spins are Ce 1.00 μB, with what they induce around them. Spin–orbit coupling is left out, and the functional describes the f moments of Ce badly, so what follows may be far from the truth.", "The chief couplings in meV, each with the first atom's number of such neighbours: Ce–Ce −0.06 (2 at 4.21 Å), +0.06 (2 at 7.29 Å), −0.02 (12 at 8.41 Å).", "All of one atom's couplings add up to: Ce −0.16 meV. The model fades them out between 7 and 14 Å, and each sum is of the faded ones, though the chief couplings are given whole.", "Cooled in UppASD, the model ends in another collinear order, 0.26 meV per spin below this order. In that state the Ce–Ce pairs at 4.21 Å that are parallel in this order have a mean cosine of −1.00, and the Ce–Ce pairs at 8.41 Å that are parallel in this order have a mean cosine of −0.33.", "In a classical Monte Carlo (UppASD) the cooled state orders at 0.92 K, against 1.4 K in mean field. That state isn't the collinear order that was calculated. Couplings from small turns may not hold so far from the calculated order, so they suggest only that turning some spins would lower it. The Curie–Weiss temperature is −0.63 K for these classical spins.", "In our tests this response put near neighbours' couplings up to about 4 meV too far in favour of the order that it started from. With couplings as weak as these, that can decide whether the order is stable, and raise its temperature and its magnons' energies and speeds.", "The remaining notes are on the crystal's structure and ground state.", "The magnetic order is undecided, since the lowest states are too close to rank with confidence.", "The magnetic order is in doubt, since the runs that ranked the orders may have filled the orbitals differently."]}, "run_times": {"this_property": ["r²SCAN single point (8 atoms, 80 k-points, spin-polarised, light settings): 36 s on 4 vCPUs (Intel Xeon).", "r²SCAN single point with exchange couplings (8 atoms, 128 k-points, spin-polarised): 3.4 min on 16 vCPUs (Intel Xeon).", "UppASD, classical Heisenberg Monte Carlo temperature scan with the model's ground state (1 spin and 23 couplings per cell, supercells of some thousands of spins): 31 s on 16 vCPUs (AMD EPYC).", "Together these used 65 vCPU-minutes."]}}